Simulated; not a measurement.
{"formula": "Ca8Ga2Sn", "space_group": "C2/m", "property": "magnetic ground state among collinear orders", "method": {"name": "r²SCAN", "program": "dft", "known_error": "On metals with no moment on V to Ni or in an f shell in our tests, it told rightly whether a magnet has a net moment or is an antiferromagnet in 4 of 7, gave moments to 7 of 18 that have no magnetic order, and made weak magnets' moments several times too large. Its competing phases and elements may have used any of our builds. Put on one zero, their energies agreed within 0.13 meV per atom in nine of ten, but about one magnetic run in fifty ended in another state."}, "notes": ["The moments are spins alone, and a site's is that within a sphere whose radius is about 0.4 of its atom's shortest bond.", "A label such as Ca1 counts that element's sites, in the structure's order.", "The values with spin–orbit coupling rest on a further run, with no atom moved and the spins started along c. All the others leave it out.", "The polarisation is averaged over about 0.1 eV."], "caution": "Some of these results are doubtful; see the notes after them.", "structure": {"cell": {"a": 18.641, "b": 5.278, "c": 7.552, "beta": 111}, "sites": [["Ca", "4i", 0.0983, 0, 0.4562], ["Ca", "4i", 0.1721, 0, 0.9591], ["Ca", "4i", 0.3, 0, 0.6926], ["Ca", "4i", 0.4702, 0, 0.2192], ["Ga", "4i", 0.3204, 0, 0.3091], ["Sn", "2a", 0, 0, 0]], "relaxed_in": "r²SCAN", "starting_structure": "a calculated one from the Alexandria database"}, "values": {"magnetic_order": "ferromagnetic", "kind_of_order_is_decided_in_this_method": false, "net_moment_μB_per_formula_unit": 1.66, "magnetisation_T": 0.056, "site_moments_μB": {"Ca1": 0.11, "Ca2": 0.04, "Ca3": 0.06, "Ca4": 0.06, "Ga": -0.05, "Sn": -0.05}, "spin_polarisation_at_fermi_level_percent": 49, "with_spin_orbit": {"net_spin_moment_μB_per_formula_unit": 1.6}, "without_it_on_the_same_k_points": {"net_spin_moment_μB_per_formula_unit": 1.6}, "list_of_orders": [{"order": "parallel spins", "energy_meV_per_magnetic_atom": 0}, {"order": "no moments", "energy_meV_per_magnetic_atom": 5.5}]}, "ground_state": {"method": "r²SCAN", "program": "dft", "energy_above_hull_meV_per_atom": 30}, "notes_on_the_results": {"notes": ["By their coarse meshes of k-points, the list's energies can be several meV off.", "The magnetic order is undecided, since a rougher run with opposed spins, which are slight within the atomic spheres, ended near or below parallel spins and wasn't followed up. The values are for the lowest of the other states. DFT often gives a metal weak moments that the real one lacks, so this one's may not be real.", "No state is clearly lower than this one, of those found from seven collinear starts. The list's distances and energies, per magnetic atom, are from rougher runs with fewer k-points, on the structure relaxed from parallel spins. With the two compared states relaxed and with the full k-points, the best other state lies 5.4 meV per magnetic atom higher. One rougher run, whose opposed spins are slight within the atomic spheres, ended 1.7 meV per magnetic atom above parallel spins, and isn't counted among the other states. So parallel spins may lead by less or not at all. The atoms that count as magnetic here are 3/4 of the Ca and all of the Sn."]}}